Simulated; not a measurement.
{"formula": "AuAlCr4S8", "space_group": "F-43m", "property": "dielectric response", "method": {"name": "r²SCAN finite displacements for the vibrations and the Born charges, by forces and Berry phases, and HSE06 perturbation theory for the electronic permittivity, at 0 K, in its magnetic order and averaged over that order's domains", "program": "dft", "known_error": "In our tests of this method on magnetic insulators in which HSE06 gave a value, most of them with a U, the electronic permittivity was typically 5% from the measured one (12 crystals, whose mean errors reached 10%), and the static one typically 7% (15, many measured at room temperature, whose mean errors reached 21%)."}, "notes": ["Perturbation theory here doesn't take r²SCAN with spin, so the electronic permittivity is HSE06's, on the same structure.", "The indices and the reflectance, at normal incidence, hold well below the gap and above the vibrations, and the polarisability is by Clausius and Mossotti's relation.", "Tensors have x along a and y in the plane of a and b, and a Born tensor is that of the atom at its site's listed position, with a row for each direction of the field. An element's sites are numbered in the structure's order.", "The listed frequencies are harmonic, at Γ and transverse, with each degenerate set given once. Stability away from Γ wasn't calculated.", "The static permittivity is for a cell that keeps its shape, so it leaves out any part from a piezoelectric strain.", "The values leave out spin–orbit coupling.", "The remaining notes are on the crystal's structure and ground state.", "r²SCAN can choose the wrong magnetic order, or give one to a crystal that really has none."], "caution": "Some of these results are doubtful; see the notes after them.", "values": {"static_permittivity": 10.8, "electronic_permittivity": 8.36, "ionic_permittivity": 2.43, "refractive_index": 2.89, "principal_refractive_indices": [2.891, 2.891, 2.891], "birefringence": 0.0, "reflectance_below_the_gap": 0.236, "electronic_polarisability_Å3_per_formula_unit": 43.2, "static_permittivity_tensor": [[10.8, 0, 0], [0, 10.8, 0], [0, 0, 10.8]], "electronic_permittivity_tensor": [[8.36, 0, 0], [0, 8.36, 0], [0, 0, 8.36]], "born_charges_e": [{"site": "Au", "mean": 0.83}, {"site": "Al", "mean": 3.13}, {"site": "Cr", "mean": 2.17, "tensor": [[2.17, 0.49, 0.49], [0.49, 2.17, 0.49], [0.49, 0.49, 2.17]]}, {"site": "S1", "mean": -2.0, "tensor": [[-2.0, -0.19, -0.19], [-0.19, -2.0, -0.19], [-0.19, -0.19, -2.0]]}, {"site": "S2", "mean": -1.16, "tensor": [[-1.16, 0.2, 0.2], [0.2, -1.16, 0.2], [0.2, 0.2, -1.16]]}], "infrared_active_frequencies_cm-1": [66, 171, 243, 301, 337, 379, 402], "permittivity_that_each_adds": [0.18, 0.0, 0.14, 0.51, 0.68, 0.02, 0.89], "other_optical_frequencies_cm-1": [135, 199, 230, 245, 291, 313, 315, 376, 410], "highest_polar_longitudinal_frequency_cm-1": 428}, "structure": {"cell": {"a": 10.063}, "sites": [["Au", "4a", 0, 0, 0], ["Al", "4c", 0.25, 0.25, 0.25], ["Cr", "16e", 0.6276, 0.6276, 0.6276], ["S", "16e", 0.3817, 0.3817, 0.3817], ["S", "16e", 0.8614, 0.8614, 0.8614]], "relaxed_in": "r²SCAN", "starting_structure": "a guess, made by putting other elements into another crystal's structure, and relaxing or resizing it with learned potentials"}, "ground_state": {"method": "r²SCAN", "program": "dft", "energy_above_hull_meV_per_atom": 12, "magnetic_order": "antiferromagnetic"}, "notes_on_the_results": {"notes": ["Of the 2.43 that the ions add to the mean permittivity, 0.89 comes from the vibration at 402 cm⁻¹ (kinetic energy 52% Al and 47% S), 0.68 from that at 337 cm⁻¹ (57% S and 40% Cr) and 0.51 from that at 301 cm⁻¹ (70% S and 22% Cr). The lowest vibration that adds 0.1 or more is at 66 cm⁻¹ (68% Au, 17% S and 14% Cr), and adds 0.18. The polar vibrations' mean frequency, weighted by what each adds and taken over inverse squares, is 200 cm⁻¹.", "The lowest optical vibration's kinetic energy is 68% Au, 17% S and 14% Cr, and the highest one's 94% S.", "Where the gap without exact exchange is narrow or closed, as it is here, HSE06's electronic permittivity can be far off.", "For comparison, the crystal was relaxed again and calculated wholly in PBEsol, with a U of 2.8 eV on Cr. Its volume there is 1.3% smaller. Its gap on the k-mesh is then 1.08 eV. That gives a mean electronic permittivity of 11.23 and a static one of 13.1, with the lowest vibration at 71 cm⁻¹. That relaxation, and any run in PBEsol with phonons or Berry phases, count in this record's times, but not in its values.", "The remaining notes are on the crystal's structure and ground state.", "In its magnetic order, a distortion strains the crystal by up to 0.3%, which is averaged out in the structure that is given.", "Without a U, the gap in r²SCAN of a compound with moments on an open d shell can be several times too narrow."]}, "run_times": {"this_property": ["r²SCAN finite-difference Γ-point phonons with their ground state (28 atoms, 75 k-points, spin-polarised): 23 min on 16 vCPUs (Intel Xeon).", "r²SCAN single point with Berry-phase polarisation, 17 runs (28 atoms, 144 k-points, spin-polarised): 50 s to 2.9 min each on 16 vCPUs, summing to 33 min.", "HSE06 single point (28 atoms, 3×3×3 k-mesh, spin-polarised): 2.9 min on 16 vCPUs (Intel Xeon).", "HSE06 DFPT permittivity and Born charges with their ground state (28 atoms, 3×3×3 k-mesh, further k-points of its own for the field's response, spin-polarised): 49 min on 32 vCPUs (Intel Xeon).", "PBEsol+U single point, 2 runs (28 atoms, spin-polarised): 39 s (36 k-points) and 52 s (72 k-points) on 4 vCPUs (AMD EPYC).", "PBEsol+U relaxation (28 atoms, 36 k-points, spin-polarised, 5 steps): 22 s on 16 vCPUs (AMD EPYC).", "PBEsol+U single point with band energies, 2 runs (28 atoms, 72 k-points, spin-polarised): 16 s (bands at 15 k-points) and 37 s (bands at 29 k-points) on 16 vCPUs (AMD EPYC).", "PBEsol+U DFPT Γ-point phonons, permittivity and Born charges with their ground state (28 atoms, 54 k-points, further k-points of its own for the field's response, spin-polarised): 9.2 min on 16 vCPUs (Intel Xeon).", "Together these used 45 vCPU-hours."]}}